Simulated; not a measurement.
{"material": "amorphous As₇Se₇₃S₂₀", "family": "selector and phase-change alloys", "design": {"base": "Se", "second": "S", "second_percent": 20, "third": "As", "third_percent": 7, "fourth": null, "fourth_percent": 0}, "nominal_atomic_percent": {"As": 7.0, "S": 20.0, "Se": 73.0}, "method": "One cell of this glass, which learned potentials quenched from the melt and DFT then relaxed. One cell's values scatter about the glass's. The melts were cooled under a load, which was chosen to bring six trial glasses near their measured densities. So fast a quench leaves more disorder than a real glass has, and the composition may really crystallise or unmix. VASP then calculated the cells in r²SCAN+rVV10 at one k-point, without spin. A cell counts as relaxed if no force is over 0.15 eV/Å. A learned potential proposes how the ions follow a strain or a field, and directions in which it slides are pinned. That can leave one cell's modulus a fifth too high. The moduli are Voigt's averages, an upper bound. Neighbours are counted within 0.4 Å of the sum of their covalent radii but not across four-membered rings, and their means are over the atoms. The mean bond length averages each kind of bond's median. The formation energy is from the elements' crystals and molecules, whose runs had their own cutoff and k-meshes, with no correction. The electrons' responses are plain r²SCAN's. The spectrum is of independent electrons on a finer mesh, with the empty bands raised by HSE06's shift. Tauc's line is fitted where α is 100,000 to 400,000 per cm. The index is at 1550 nm, from that spectrum alone. The index leaves out the defects' absorption, below the Tauc gap or under 0.25 eV in r²SCAN. A nearly gapless cell's index can be a fifth from the others'.", "check_against_measurements": {"summary": "Against measurements on chalcogenide films and glasses, this method's mean error, and its root-mean-square error in a change, were: density 3% low and 4% (32 cases, and 1 with no value); Young's modulus 14% low and 20% (32 cases); index 7% high and 11% (18 cases); dielectric constant κ 4% high and 24% (8 cases, and 2 with no value); Tauc gap 22% low and 29% (27 cases). Over amorphous materials of all sorts, they were 1% high and 2% for 50 bond lengths, and 1% high and 13% for 53 coordination numbers. Between like materials the Tauc gap did no better than predicting no change. There were too few cases to judge dielectric constant κ. No formation energy or thermal conductivity was compared.", "properties": {"density": {"bar": "met", "least_change_taken_as_resolved": "10%"}, "Young's modulus": {"bar": "missed, with an error in a change of 20%, against a bar of 13% and 44% for predicting no change", "least_change_taken_as_resolved": "22%"}, "refractive index": {"bar": "missed, with an error in a change of 11%, against a bar of 3.5% and 22% for predicting no change", "least_change_taken_as_resolved": "13%"}, "mean bond length": {"bar": "missed, with an error in a change of 2.7% among films, against a bar of 2% and 22% for predicting no change", "least_change_taken_as_resolved": "4%"}, "mean coordination number": {"bar": "missed, with an error in a change of 13% (15% among films), against a bar of 10% and 69% for predicting no change", "least_change_taken_as_resolved": "17%"}}, "failed": {"Tauc gap, between like materials": "an error in a change of 29%, against a bar of 9% and 24% for predicting no change"}}, "atoms_in_the_cell": {"As": 6, "S": 20, "Se": 72}, "density_g_per_cm3": 3.787, "youngs_modulus_gpa": 11.406, "mean_coordination": 2.061, "mean_bond_length_angstrom": 2.312, "formation_energy_ev_per_atom": 0.083, "static_dielectric_constant": 7.174, "refractive_index": 2.531, "tauc_gap_ev": 1.632, "bulk_modulus_gpa": 10.57, "shear_modulus_gpa": 4.32, "electronic_dielectric_constant": 6.357, "hse06_gap_between_levels_at_gamma_ev": 1.8, "failures": [], "structure_from_the_learned_potential": {"cubic_cell_side_angstrom": 14.313, "positions_angstrom": {"As": [[6.495, 13.424, 13.036], [9.368, 13.738, 3.996], [1.781, 0.299, 6.77], [12.237, 8.137, 10.965], [1.455, 9.471, 4.846], [5.859, 3.118, 2.457]], "S": [[0.374, 2.052, 6.503], [5.083, 3.807, 8.195], [5.323, 11.888, 3.102], [5.913, 8.69, 8.303], [11.916, 11.43, 11.102], [0.685, 12.819, 9.699], [9.326, 4.896, 0.983], [7.777, 6.989, 3.999], [7.061, 11.902, 2.021], [2.581, 9.202, 6.867], [12.552, 10.036, 9.721], [1.626, 13.987, 1.329], [6.001, 1.986, 8.238], [0.477, 6.433, 2.042], [13.236, 5.192, 2.464], [2.207, 11.468, 4.172], [12.209, 0.913, 8.493], [7.742, 8.274, 5.55], [12.781, 0.719, 4.07], [7.726, 5.043, 11.003]], "Se": [[7.433, 4.409, 14.19], [7.818, 9.8, 2.202], [10.854, 3.595, 9.765], [10.442, 14.251, 9.361], [10.971, 12.658, 2.528], [5.82, 12.328, 5.198], [10.78, 13.957, 13.296], [6.521, 10.748, 8.8], [2.218, 11.208, 9.851], [4.943, 9.187, 0.649], [3.934, 5.402, 11.672], [2.475, 1.644, 1.399], [0.219, 7.927, 11.688], [8.701, 8.167, 11.08], [0.95, 13.743, 13.438], [7.877, 0.691, 1.033], [7.272, 8.761, 0.18], [9.33, 1.888, 10.318], [13.41, 9.624, 1.829], [13.774, 3.21, 1.59], [12.662, 2.967, 13.867], [9.301, 7.46, 8.901], [2.82, 6.848, 13.232], [6.878, 1.543, 6.215], [10.376, 4.49, 4.291], [9.585, 12.127, 7.038], [12.585, 8.604, 6.796], [2.884, 3.697, 8.494], [10.693, 6.029, 14.017], [1.206, 7.668, 9.582], [0.424, 12.836, 4.27], [5.542, 8.546, 6.149], [12.851, 2.29, 10.131], [4.886, 1.387, 1.074], [9.524, 12.057, 13.854], [4.044, 3.273, 4.056], [6.67, 6.958, 11.323], [3.184, 11.136, 7.717], [8.941, 1.553, 2.947], [3.785, 8.95, 12.97], [11.761, 4.952, 6.121], [10.426, 8.319, 0.182], [9.963, 10.664, 5.222], [13.192, 6.714, 5.524], [4.364, 12.285, 13.517], [3.204, 8.548, 3.408], [12.253, 6.448, 9.222], [8.136, 4.935, 4.832], [14.023, 4.182, 12.382], [5.655, 14.201, 10.963], [10.971, 0.527, 5.415], [8.051, 11.901, 12.037], [1.844, 0.313, 9.246], [0.201, 5.61, 9.211], [1.488, 2.739, 11.811], [8.917, 10.753, 8.807], [12.791, 10.98, 13.106], [3.058, 6.24, 3.553], [8.293, 5.232, 8.891], [5.282, 0.365, 5.027], [4.642, 5.281, 5.112], [12.291, 10.355, 5.256], [14.264, 7.903, 0.469], [0.066, 12.959, 6.586], [12.085, 0.325, 2.002], [0.798, 11.422, 13.146], [11.329, 8.643, 2.332], [9.073, 1.314, 13.396], [3.391, 3.519, 12.946], [5.635, 5.175, 1.168], [3.48, 13.984, 12.09], [1.791, 3.736, 6.361]]}}, "structure_relaxed_by_dft": {"cubic_cell_side_angstrom": 14.377, "positions_angstrom": {"As": [[6.202, 13.589, 13.268], [9.388, 13.807, 4.152], [1.692, 0.339, 6.616], [12.594, 8.088, 10.978], [1.855, 9.484, 4.839], [5.773, 3.104, 2.478]], "S": [[0.246, 2.109, 6.495], [5.092, 3.889, 7.945], [5.599, 11.85, 3.306], [6.439, 8.743, 8.068], [12.042, 11.296, 11.333], [0.99, 12.947, 9.688], [9.474, 4.914, 1.013], [7.981, 6.672, 3.896], [7.41, 11.595, 2.411], [3.009, 9.249, 6.867], [12.975, 10.1, 9.951], [1.187, 0.165, 1.275], [6.062, 2.096, 8.189], [0.061, 5.723, 2.753], [12.713, 4.621, 2.663], [2.407, 11.567, 4.269], [12.372, 0.977, 8.664], [8.419, 8.117, 5.239], [12.88, 0.352, 3.867], [7.741, 4.859, 10.966]], "Se": [[7.613, 4.297, 14.306], [7.618, 9.365, 2.231], [11.042, 3.56, 10.728], [11.265, 0.137, 10.362], [10.762, 12.45, 2.615], [5.928, 12.343, 5.439], [10.51, 13.716, 13.438], [6.868, 10.742, 8.86], [2.674, 11.502, 9.86], [5.007, 9.944, 0.074], [4.02, 5.584, 11.576], [2.246, 2.036, 1.203], [0.451, 7.813, 11.894], [8.935, 7.976, 11.066], [0.61, 14.077, 13.477], [7.762, 0.529, 1.234], [7.252, 9.082, 14.313], [9.6, 1.862, 10.128], [13.461, 9.143, 1.972], [13.333, 2.809, 1.554], [12.531, 3.005, 13.727], [9.614, 7.014, 8.952], [3.222, 6.917, 13.403], [6.962, 1.557, 6.222], [9.836, 3.886, 5.085], [9.943, 12.342, 7.61], [12.32, 8.644, 6.656], [2.91, 3.842, 8.368], [10.781, 5.956, 14.001], [1.544, 8.201, 9.854], [0.437, 12.623, 4.238], [6.352, 8.82, 5.879], [12.97, 2.994, 9.358], [4.613, 1.484, 1.108], [9.13, 11.792, 13.706], [3.897, 3.39, 3.996], [6.886, 6.871, 11.432], [3.572, 11.209, 7.713], [9.092, 1.496, 2.925], [3.802, 9.075, 12.672], [11.143, 5.032, 6.634], [10.448, 8.308, 14.21], [9.616, 11.049, 5.67], [12.466, 6.623, 5.459], [3.975, 12.562, 13.14], [3.626, 8.767, 3.32], [12.8, 6.578, 9.136], [7.65, 4.804, 5.027], [13.977, 4.56, 12.706], [5.603, 0.695, 11.494], [11.168, 0.493, 5.35], [7.611, 12.126, 11.979], [1.958, 0.434, 9.074], [0.802, 6.295, 8.746], [1.136, 3.275, 11.458], [9.228, 10.748, 9.175], [12.928, 10.95, 13.347], [3.24, 6.51, 3.109], [8.076, 5.221, 8.836], [5.317, 0.276, 5.189], [4.416, 5.454, 4.941], [11.783, 10.325, 5.092], [0.047, 7.197, 1.095], [0.076, 12.957, 6.543], [11.993, 14.281, 1.902], [0.768, 11.74, 13.336], [11.118, 8.739, 2.037], [8.893, 1.048, 13.622], [3.26, 3.576, 12.498], [5.802, 5.168, 1.141], [3.311, 0.349, 12.248], [1.65, 3.782, 6.312]]}}, "run_times": ["melt and quench on a learned NEP in LAMMPS, and an anneal on PET-MAD-S 1.6, 6 runs (98 to 102 atoms): 983 to 1,191 s each on 4 vCPUs (AMD EPYC).", "r²SCAN+rVV10 relaxation in VASP, 6 runs (98 to 102 atoms): 874 to 10,057 s each on 16 vCPUs (AMD EPYC, Intel Xeon).", "r²SCAN response to a field in VASP, 4 runs (98 to 102 atoms): 1,195 to 3,200 s each on 16 vCPUs (AMD EPYC, Intel Xeon).", "r²SCAN+rVV10 force constants in VASP, 4 runs (98 to 102 atoms): 750 to 1,534 s each on 16 vCPUs (AMD EPYC).", "r²SCAN+rVV10 elastic constants in VASP, 6 runs (98 to 102 atoms): 1,247 to 3,764 s each on 16 vCPUs (AMD EPYC).", "HSE06 levels in VASP, 4 runs (98 to 102 atoms): 189 to 258 s each on 16 vCPUs (AMD EPYC).", "r²SCAN optical spectrum in VASP, 4 runs (98 to 102 atoms): 730 to 1,911 s each on 16 vCPUs (AMD EPYC)."]}